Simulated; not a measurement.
{"formula": "Cs2SeI6", "space_group": "Fm-3m", "property": "electric field gradients and quadrupole couplings", "method": {"name": "r²SCAN+rVV10", "program": "dft", "known_error": "In our tests on 74 crystals, 83 quadrupole couplings of various elements lay typically 10% from the measured ones, and within 25% four times in five, though small ones can be far off."}, "notes": ["The gradients are for atoms at rest. Vzz is the tensor's principal value of largest size. A coupling is the size of eQVzz/h, for the isotope's tabulated quadrupole moment Q (Stone, IAEA, INDC(NDS)-0833, 2021).", "Spin–orbit coupling is left out, which can move the gradients at and beside I. In our tests it moved some heavy elements' by next to nothing, and Bi's in Bi₂Se₃ by over half.", "The remaining notes are on the crystal's structure and ground state.", "With spin–orbit coupling a gap in r²SCAN+rVV10 is usually too narrow, so it needn't be nearer the real one than the gap without."], "caution": "The crystal's structure or ground state is in some doubt; see the notes after the results.", "values": {"sites": {"Cs": {"Vzz_1e21_V_per_m2": 0.0}, "Se": {"Vzz_1e21_V_per_m2": 0.0}, "I": {"Vzz_1e21_V_per_m2": 74.0, "asymmetry": 0.0, "Vzz_axis": "along ⟨100⟩ (towards a neighbouring Se)", "isotope": "127I", "quadrupole_coupling_size_MHz": 1231, "highest_NQR_line_MHz": 369}}}, "structure": {"cell": {"a": 11.453}, "sites": [["Cs", "8c", 0.25, 0.25, 0.25], ["Se", "4a", 0, 0, 0], ["I", "24e", 0.2464, 0, 0]], "relaxed_in": "r²SCAN+rVV10", "starting_structure": "a calculated one, made by putting other elements into a structure from the Materials Project or the Crystallography Open Database and relaxing it with the learned potential PET-OMat"}, "ground_state": {"method": "r²SCAN+rVV10", "program": "dft", "energy_above_hull_meV_per_atom": 0, "magnetic_order": "none"}, "notes_on_the_results": {"notes": ["Among the atoms of I, Vzz lies along 3 different directions.", "By Löwdin's projections, I's p orbital along the axis of Vzz holds 1.41 electrons, and the two across it 1.88 each on average. These counts move charge from anions to cations, so they compare only between sites with like neighbours, and to about 0.03 electron. In our tests such counts followed large changes of a gradient, but not always those of about 10%.", "The remaining notes are on the crystal's structure and ground state.", "At its size, the gap in r²SCAN+rVV10 is typically 20 to 40% too narrow, by our tests, and can be under half the real one."]}, "run_times": {"this_property": ["r²SCAN+rVV10 single point with electric field gradients (9 atoms, 5×5×5 k-mesh): 33 s on 4 vCPUs (Intel Xeon).", "r²SCAN+rVV10 single point (9 atoms, 5×5×5 k-mesh): 36 s on 4 vCPUs (Intel Xeon).", "Together these used 4.6 vCPU-minutes."]}}